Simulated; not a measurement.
{"material": "amorphous SiO₂/largely crystalline HfO₂ with an oxide layer of 75% Sr and 25% Ti", "family": "dipole layers between amorphous silica and largely crystalline hafnia", "design": {"dopant": "Ti", "codopant": "Sr", "share": 75}, "added_cations_1e14_per_cm2": {"Sr": 5.44, "Ti": 1.81}, "method": "Learned potentials made this structure. NEP89 quenched the two films, and PET-MAD relaxed them, and then, with every mass set to 25 u, melted the middle of the stack at 5000 K, held it at 3200 K for 4.5 ps, cooled it to 1400 K in 9 ps and then to 100 K, and relaxed it. r²SCAN at 500 eV (PAW, Γ point, dipole correction) then relaxed it for up to 12 steps, towards 0.12 eV/Å. Atoms tagged 0 stayed where the potentials put them, and those tagged 2 moved as one body. The undoped stacks' and crystalline oxides' values were calculated beforehand in the DFT code, with the same PAW files. A threshold shift is the vacuum step of a blank, which is the same stack with a layer of HfO₂, less this stack's.", "check_against_measurements": "This method missed its check: for six elements, differences between mean shifts were 0.32 V off, where 0.25 was allowed and predicting no change gives 0.44. That supports a large change's direction, and not its size. The other quantities are unchecked. Measured with Sr alone, in other stacks: the most negative of five caps of unknown dose (Kirsch et al., Applied Physics Letters, 2008), whose shifts were 0.25 to 0.6 V in size (Sivasubramani et al., VLSI Symposium 2007). Measured with Ti alone, in other stacks: about +0.25 V for 1 nm of its oxide (Maeng et al., Applied Physics Letters 96, 082905, 2010).", "limits": "There is no silicon channel, gate metal or fixed charge, and the layer was put at the interface by hand. The potentials have no explicit long-range electrostatics. PET-MAD's energies favour large dipoles more than r²SCAN's do, so it probably exaggerates differences between layers. The slab's free faces can set its gap. The melt's height is fixed by an assumed volume for each oxide, which the added thickness mostly repeats.", "note": "This is one small glass. Its step scatters from glass to glass by 0.6 to 1.2 V, depending on the layer, so only the mean of many is a prediction. A state's shares are as the DFT code divides it among the atoms, and another division would give other shares.", "zero_of_the_shifts": "The blank only adds HfO₂ to HfO₂, which should shift nothing, yet its vacuum step lies 0.26 ± 0.05 V from that of the stack with no layer, for an unknown cause. So the zero of these shifts is unsure by about that much, and those from the blank were mostly more negative than the measured ones.", "threshold_shift_of_all_cells_V": {"mean": -0.927, "standard_error": 0.08, "cells": 128, "mean_from_the_stack_with_no_layer": -0.662}, "r2SCAN": {"vacuum_step_hafnia_less_silica_eV": 0.327, "slab_gap_eV": 3.696, "highest_filled_state_shares": {"O": 0.95, "Si": 0.0, "Hf": 0.04, "Sr": 0.0, "Ti": 0.0}, "lowest_empty_state_shares": {"O": 0.51, "Si": 0.09, "Hf": 0.02, "Sr": 0.14, "Ti": 0.25}, "threshold_shift_V": -2.017, "largest_force_left_eV_per_angstrom": 0.215, "dopants": {"Sr": {"effective_coordination_number": 5.04, "oxygen_bond_angstrom": 2.507, "share_of_its_oxygens_on_Si": 0.32, "share_of_its_oxygens_on_Hf": 0.6}, "Ti": {"effective_coordination_number": 4.07, "oxygen_bond_angstrom": 1.839, "share_of_its_oxygens_on_Si": 0.12, "share_of_its_oxygens_on_Hf": 0.5}}, "Si_O_Si_bridges": 45, "oxygens_on_one_Si": 6, "O_O_bonds": 0}, "structure_from_the_learned_potentials": {"cell_angstrom": [10.5, 10.5, 29.0], "elements": "O O O O O O O O O Si O O Si Si O Si Si Si O O O O O O O Si O O O O O Si O O O O O O O O O O Si Si Si O Si O O O Si O O O Si Si O O Si Si Si O Si O Si Si O O Si O Si Si O Hf O O O O O O O Hf Hf O O O Hf Hf O Hf O O O Hf Hf O Hf O O O Hf O O O O O O Hf O O O O Hf O O Hf O Hf Hf O O O O Hf O Hf O O O O O Hf O Hf Hf O Hf Hf O Hf O Hf O O O Sr Sr O Ti O O O Sr O O Sr Ti Sr O Sr O O", "tags": "100100010010101110101101110110001101111000110010000000101110111110110000222121121221112121122211111112121211212221111122122112111222221221222122111111111111111111", "positions_angstrom": [[2.716, 1.928, 10.664], [7.977, 2.748, 6.86], [0.426, 9.484, 7.442], [3.89, 8.701, 13.469], [2.584, 2.646, 5.733], [4.185, 0.449, 6.194], [9.515, 9.741, 5.256], [1.685, 5.869, 9.89], [2.039, 4.202, 7.759], [7.746, 1.691, 8.056], [10.12, 10.055, 12.154], [6.371, 1.012, 7.599], [2.299, 0.863, 9.488], [0.568, 9.525, 5.816], [5.952, 4.491, 13.554], [5.162, 4.571, 9.434], [1.539, 6.798, 11.202], [9.56, 9.828, 8.23], [5.552, 0.366, 10.27], [1.297, 8.131, 5.319], [8.655, 6.051, 10.096], [3.197, 10.034, 9.597], [8.597, 4.931, 5.619], [8.562, 7.961, 11.768], [7.448, 2.096, 9.623], [2.734, 2.052, 12.341], [0.085, 3.268, 6.231], [8.054, 5.546, 12.535], [5.194, 4.892, 11.032], [8.351, 9.051, 7.475], [9.152, 0.88, 8.06], [5.559, 10.349, 6.852], [3.652, 3.417, 12.635], [9.684, 8.359, 14.025], [2.138, 6.81, 7.494], [0.826, 0.414, 9.994], [9.541, 9.204, 9.706], [5.998, 2.483, 11.779], [0.148, 6.265, 11.9], [9.245, 4.48, 8.203], [2.243, 1.184, 7.885], [7.773, 6.522, 7.57], [9.035, 6.434, 11.606], [4.316, 7.724, 12.281], [9.147, 3.828, 6.694], [1.614, 5.299, 5.436], [5.155, 3.858, 12.283], [8.038, 7.598, 5.233], [1.598, 0.23, 5.483], [6.657, 4.666, 8.83], [1.607, 3.85, 6.241], [4.051, 5.562, 8.752], [10.165, 6.702, 6.599], [6.602, 9.758, 5.712], [5.922, 1.929, 10.198], [1.216, 6.734, 6.159], [1.265, 2.247, 12.997], [2.963, 6.754, 12.005], [4.727, 9.568, 9.664], [2.69, 1.112, 6.316], [6.783, 5.967, 13.506], [1.272, 8.397, 10.943], [8.883, 9.115, 12.853], [4.782, 8.391, 10.8], [0.228, 9.608, 10.713], [8.066, 5.465, 8.75], [4.922, 2.932, 9.38], [7.64, 10.071, 13.042], [8.619, 6.443, 6.197], [5.19, 9.317, 8.084], [2.451, 5.576, 8.507], [8.099, 9.102, 5.863], [5.535, 3.962, 21.95], [4.065, 7.463, 23.337], [2.769, 2.216, 23.712], [7.144, 0.855, 17.886], [5.212, 9.212, 23.762], [6.886, 5.664, 20.173], [6.933, 3.982, 18.102], [8.064, 3.964, 21.76], [4.121, 9.139, 19.578], [6.651, 5.712, 22.24], [1.401, 2.216, 22.237], [1.657, 2.323, 19.999], [9.657, 3.948, 18.053], [9.561, 3.498, 14.272], [1.402, 9.214, 22.235], [0.242, 5.769, 18.417], [10.463, 2.212, 23.764], [3.153, 0.415, 19.56], [4.191, 5.697, 20.002], [2.77, 9.217, 23.71], [2.768, 5.719, 23.711], [4.065, 0.462, 23.34], [8.314, 3.93, 19.659], [4.248, 6.936, 17.752], [3.012, 3.995, 19.673], [4.398, 3.99, 17.968], [1.698, 4.231, 18.123], [1.632, 7.371, 18.128], [9.373, 7.725, 15.944], [2.815, 7.464, 21.752], [1.664, 9.153, 20.071], [5.21, 5.712, 23.762], [1.663, 0.454, 18.186], [8.019, 5.715, 23.716], [6.889, 2.22, 20.093], [5.58, 2.266, 18.465], [0.285, 3.965, 21.95], [6.981, 9.246, 20.016], [0.286, 7.465, 21.949], [10.463, 9.214, 23.762], [9.316, 7.464, 23.342], [9.556, 7.594, 18.058], [9.457, 2.184, 19.801], [5.626, 5.648, 18.559], [9.857, 0.828, 14.846], [0.484, 9.25, 18.337], [4.064, 3.962, 23.34], [8.065, 0.464, 21.758], [9.352, 5.748, 19.849], [8.021, 2.216, 23.717], [8.066, 7.463, 21.758], [0.494, 2.274, 18.278], [1.612, 5.722, 20.127], [6.652, 2.214, 22.242], [4.198, 2.254, 19.936], [6.989, 7.089, 18.071], [7.896, 9.294, 16.121], [2.815, 0.465, 21.754], [5.537, 0.464, 21.95], [9.318, 0.463, 23.341], [0.286, 0.464, 21.946], [1.4, 5.716, 22.236], [3.049, 7.437, 19.602], [5.212, 2.213, 23.767], [6.653, 9.214, 22.24], [8.297, 0.507, 19.582], [5.539, 7.463, 21.949], [9.315, 3.964, 23.344], [8.02, 9.217, 23.715], [8.189, 7.555, 19.631], [2.812, 3.964, 21.756], [10.462, 5.714, 23.765], [0.423, 8.919, 16.267], [2.725, 5.575, 16.424], [8.31, 4.37, 16.045], [7.239, 1.542, 15.224], [0.343, 2.376, 14.657], [5.679, 6.948, 12.802], [9.48, 9.359, 19.722], [4.423, 0.744, 17.909], [8.342, 1.902, 12.959], [10.359, 5.973, 16.276], [3.391, 0.819, 13.095], [5.713, 9.138, 17.779], [8.352, 0.523, 16.223], [1.446, 9.707, 14.161], [7.406, 6.392, 14.915], [5.468, 0.026, 13.89], [9.659, 0.633, 17.746], [1.056, 2.575, 16.265]]}, "structure_after_r2SCAN": {"cell_angstrom": [10.5, 10.5, 29.0], "elements": "O O O O O O O O O Si O O Si Si O Si Si Si O O O O O O O Si O O O O O Si O O O O O O O O O O Si Si Si O Si O O O Si O O O Si Si O O Si Si Si O Si O Si Si O O Si O Si Si O Hf O O O O O O O Hf Hf O O O Hf Hf O Hf O O O Hf Hf O Hf O O O Hf O O O O O O Hf O O O O Hf O O Hf O Hf Hf O O O O Hf O Hf O O O O O Hf O Hf Hf O Hf Hf O Hf O Hf O O O Sr Sr O Ti O O O Sr O O Sr Ti Sr O Sr O O", "tags": "100100010010101110101101110110001101111000110010000000101110111110110000222121121221112121122211111112121211212221111122122112111222221221222122111111111111111111", "positions_angstrom": [[2.785, 1.917, 10.55], [7.977, 2.748, 6.86], [0.426, 9.484, 7.442], [3.695, 8.672, 13.489], [2.584, 2.646, 5.733], [4.185, 0.449, 6.194], [9.515, 9.741, 5.256], [1.634, 5.852, 9.864], [2.039, 4.202, 7.759], [7.746, 1.691, 8.056], [10.088, 10.041, 12.108], [6.371, 1.012, 7.599], [2.294, 0.828, 9.462], [0.568, 9.525, 5.816], [5.835, 4.557, 13.514], [5.162, 4.581, 9.418], [1.474, 6.789, 11.178], [9.56, 9.828, 8.23], [5.508, 0.398, 10.201], [1.297, 8.131, 5.319], [8.611, 6.005, 10.129], [3.158, 9.983, 9.533], [8.597, 4.931, 5.619], [8.472, 8.018, 11.677], [7.44, 2.096, 9.612], [2.941, 1.962, 12.212], [0.085, 3.268, 6.231], [7.962, 5.67, 12.611], [5.182, 4.945, 10.994], [8.351, 9.051, 7.475], [9.152, 0.88, 8.06], [5.559, 10.349, 6.852], [3.609, 3.449, 12.517], [9.402, 8.464, 14.009], [2.138, 6.81, 7.494], [0.82, 0.41, 9.983], [9.541, 9.182, 9.681], [5.987, 2.568, 11.7], [0.073, 6.316, 11.887], [9.245, 4.48, 8.203], [2.243, 1.184, 7.885], [7.773, 6.522, 7.57], [8.951, 6.488, 11.629], [4.187, 7.765, 12.27], [9.147, 3.828, 6.694], [1.614, 5.299, 5.436], [5.119, 3.901, 12.23], [8.038, 7.598, 5.233], [1.598, 0.23, 5.483], [6.657, 4.666, 8.83], [1.607, 3.85, 6.241], [4.051, 5.562, 8.752], [10.165, 6.702, 6.599], [6.602, 9.758, 5.712], [5.892, 1.951, 10.163], [1.216, 6.734, 6.159], [1.489, 1.895, 12.919], [2.9, 6.728, 11.965], [4.699, 9.578, 9.66], [2.69, 1.112, 6.316], [6.628, 6.036, 13.523], [1.265, 8.389, 10.891], [8.76, 9.197, 12.754], [4.711, 8.422, 10.808], [0.219, 9.596, 10.69], [8.066, 5.465, 8.75], [4.916, 2.954, 9.318], [7.567, 10.232, 12.798], [8.619, 6.443, 6.197], [5.19, 9.317, 8.084], [2.451, 5.576, 8.507], [8.099, 9.102, 5.863], [5.717, 4.564, 21.609], [4.247, 8.064, 22.996], [2.951, 2.817, 23.371], [7.322, 1.424, 17.606], [5.394, 9.814, 23.422], [7.085, 6.337, 19.782], [7.214, 4.553, 17.742], [8.246, 4.565, 21.419], [4.286, 9.768, 19.289], [6.833, 6.314, 21.9], [1.582, 2.817, 21.896], [1.876, 2.914, 19.653], [9.913, 4.498, 17.809], [9.748, 3.716, 13.655], [1.584, 9.816, 21.894], [0.49, 6.298, 18.111], [10.645, 2.814, 23.423], [3.339, 1.046, 19.217], [4.421, 6.315, 19.542], [2.952, 9.819, 23.369], [2.95, 6.32, 23.37], [4.247, 1.064, 22.999], [8.534, 4.508, 19.344], [4.655, 7.625, 17.355], [3.242, 4.615, 19.307], [4.678, 4.622, 17.588], [1.978, 4.806, 17.708], [1.965, 7.884, 17.669], [9.16, 8.134, 16.017], [2.997, 8.066, 21.412], [1.838, 9.707, 19.71], [5.392, 6.313, 23.422], [1.871, 1.042, 17.816], [8.201, 6.317, 23.376], [7.08, 2.825, 19.758], [5.79, 2.879, 18.116], [0.467, 4.566, 21.61], [7.182, 9.797, 19.696], [0.468, 8.066, 21.609], [10.645, 9.816, 23.422], [9.498, 8.065, 23.002], [9.939, 8.126, 17.973], [9.663, 2.75, 19.522], [5.934, 6.257, 18.115], [9.861, 1.137, 14.568], [0.623, 9.884, 18.027], [4.246, 4.563, 23.0], [8.247, 1.066, 21.417], [9.585, 6.277, 19.578], [8.203, 2.818, 23.377], [8.248, 8.065, 21.418], [0.655, 2.822, 17.992], [1.839, 6.312, 19.775], [6.834, 2.816, 21.902], [4.408, 2.882, 19.575], [7.491, 7.681, 17.59], [7.747, 9.836, 15.808], [2.996, 1.066, 21.413], [5.719, 1.066, 21.61], [9.499, 1.064, 23.0], [0.468, 1.066, 21.606], [1.582, 6.317, 21.896], [3.252, 8.046, 19.253], [5.393, 2.815, 23.426], [6.835, 9.815, 21.899], [8.48, 1.098, 19.302], [5.721, 8.065, 21.609], [9.497, 4.565, 23.003], [8.202, 9.818, 23.375], [8.468, 8.118, 19.373], [2.994, 4.566, 21.415], [10.644, 6.316, 23.424], [0.228, 9.454, 16.058], [3.138, 6.281, 16.083], [8.702, 4.646, 15.666], [7.374, 2.017, 14.968], [0.416, 2.605, 14.319], [5.554, 7.023, 12.798], [9.669, 9.974, 19.457], [4.618, 1.35, 17.572], [8.32, 2.052, 12.706], [10.264, 6.482, 16.067], [3.832, 0.813, 12.822], [5.924, 9.755, 17.608], [8.428, 0.986, 15.976], [1.343, 9.907, 14.022], [7.112, 6.457, 14.972], [5.584, -0.1, 14.054], [9.822, 1.173, 17.49], [0.865, 3.116, 15.942]]}, "run_times": ["melt and quench of 2 cells with the learned potential PET-MAD, 64 runs (162 atoms): 2,042 to 5,028 s each on 4 vCPUs (AMD EPYC, Intel Xeon).", "r²SCAN relaxation, 128 runs (162 atoms): 118 to 1,230 s each on 16 vCPUs (AMD EPYC, Intel Xeon).", "HSE06 single point, 4 runs (162 atoms): 370 to 527 s each on 16 vCPUs (AMD EPYC)."]}